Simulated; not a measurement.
{"formula": "RbNaThCl6", "space_group": "P-31c", "property": "relaxed structure and formation energy", "method": {"name": "r²SCAN+rVV10", "program": "our DFT code"}, "notes": ["A learned potential took the relaxation's first steps, and DFT finished it. No distortion of lower symmetry was looked for, except any that an order of spins or orbitals brings, so the crystal may be unstable against one.", "The values with spin–orbit coupling rest on a further run, with no atom moved. All the others leave it out. In our tests on ThN and ThTe, the coupling raised the formation energy by 0.01 eV per atom in our DFT code, but by 0.06 and 0.03 in VASP.", "The hull is built from a list of measured and predicted phases of these elements, in the same method. Most of those were relaxed by a learned potential and then loosely by DFT, which in a few left the potential's cell as it was.", "In our tests the cohesive energies of Th to Cm missed by up to 1 eV per atom.", "The formation energy is relative to bcc Rb, bcc Na, fcc Th and Cl₂ molecules.", "Our list of phases has no other structure of this formula, so none was compared.", "Thorium has no stable isotope, so this crystal is radioactive.", "The gap of a halide in r²SCAN+rVV10 is typically 25 to 35% too narrow, by our tests."], "values": {"formation_energy_eV_per_atom": -2.413, "energy_above_hull_meV_per_atom": 51, "cohesive_energy_eV_per_atom": 4.21, "band_gap_eV": 5.39, "gap_is_direct": true, "least_direct_gap_eV": 5.39, "density_g_per_cm3": 3.06, "volume_Å3_per_atom": 33.39, "magnetic_order": "none", "formation_energy_with_spin_orbit_eV_per_atom": -2.413, "band_gap_with_spin_orbit_eV": 5.29, "least_direct_gap_with_spin_orbit_eV": 5.29, "dimensions_of_bonding": 3, "is_polar": false, "nearest_neighbours_Å": {"Th–Cl": 2.69, "Na–Cl": 2.78, "Rb–Cl": 3.24}, "neighbours": {"Rb": "6 Cl at 3.24 Å [RbCl₆ octahedron]", "Na": "6 Cl at 2.78 Å [NaCl₆ octahedron, angles 80 to 96°]", "Th": "6 Cl at 2.69 Å [ThCl₆ octahedron, angles 83 to 96°]", "Cl": "1 Th at 2.69 Å, 1 Na at 2.78 Å and 1 Rb at 3.24 Å"}, "lowest_mixture_of_other_formulas": [{"formula": "Rb2ThCl6", "space_group": "C2/c", "share_of_atoms": 0.5, "formation_energy_eV_per_atom": -2.536, "structure_is_by_analogy": true}, {"formula": "ThCl4", "space_group": "I4_1/a", "share_of_atoms": 0.278, "formation_energy_eV_per_atom": -2.589, "structure_is_from": "the Materials Project"}, {"formula": "NaCl", "space_group": "Fm-3m", "share_of_atoms": 0.222, "formation_energy_eV_per_atom": -2.147, "structure_is_from": "the Materials Project"}], "energy_above_that_mixture_meV_per_atom": 51}, "structure": {"cell": {"a": 7.158, "c": 13.543}, "sites": [["Rb", "2b", 0, 0, 0], ["Na", "2c", "1/3", "2/3", 0.25], ["Th", "2d", "2/3", "1/3", 0.25], ["Cl", "12i", 0.0091, 0.3764, 0.6363]], "relaxed_in": "r²SCAN+rVV10", "before_relaxation": {"source": "a calculated one from the Alexandria database", "space_group": "P-31c", "cell": {"a": 7.303, "c": 14.284}, "sites": [["Rb", "2b", 0, 0, 0], ["Na", "2c", "1/3", "2/3", 0.25], ["Th", "2d", "2/3", "1/3", 0.25], ["Cl", "12i", 0.0166, 0.3765, 0.6425]]}}, "notes_on_the_results": {"notes": ["Through its 6 Cl, Na shares edges with 3 Th. Through its 6 Cl, Th shares edges with 3 Na. That count leaves out Rb.", "No moments survive from a start with parallel spins.", "The band gap is direct, at a point near k = (0.19, 0.19, 0.41). The conduction bands are as low at M, to within 0.01 eV. Here k is in the reciprocal axes of the conventional cell."], "on_the_method": {"known_error": "On compounds with a large volume per atom in our tests, it missed measured formation enthalpies by 0.06 eV per atom and volumes by 1.7% on average. Its competing phases and elements may have used any of our builds. Put on one zero, their energies agreed within 0.13 meV per atom in nine of ten, but about one magnetic run in fifty ended in another state."}}, "run_times": {"relaxation_and_ground_state": ["The learned potential PET-MAD, first guess at the structure, which DFT may not use (18 atoms): 13 s on 4 vCPUs (Intel Xeon).", "Our DFT code, r²SCAN+rVV10 single point, 2 runs (18 atoms): 5 s (75 k-points) and 8 s (32 k-points, spin-polarised) on 16 vCPUs (AMD EPYC).", "Our DFT code, r²SCAN+rVV10 single point (18 atoms, 12 k-points): 15 s on 4 vCPUs (Intel Xeon).", "Our DFT code, r²SCAN+rVV10 relaxation (18 atoms, 32 k-points, 7 steps): 13 s on 16 vCPUs (AMD EPYC).", "Our DFT code, r²SCAN+rVV10 single point with band energies, 2 runs (18 atoms, 32 k-points): 8 s (bands at 30 k-points) and 19 s (bands at 27 k-points) on 16 vCPUs.", "Our DFT code, r²SCAN+rVV10+SOC single point with band energies (18 atoms, 12 k-points, bands at 10 k-points): 13 s on 16 vCPUs (AMD EPYC).", "Together these used 19 vCPU-minutes."]}}